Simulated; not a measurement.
{"formula": "YTi2Ga4", "space_group": "I4/mmm", "property": "barrier to an atom's migration", "of": {"atom": "Ga", "mechanism": "interstitial", "path": "the easiest that leads in all three directions"}, "method": {"name": "r²SCAN in a supercell, on paths from nudged elastic bands in the learned potential PET-OMat", "program": "The DFT code, with UPET 0.3.1 and ASE 3.30 for the paths", "known_error": ""}, "notes": ["The barrier is the least energy, above the lowest form of one isolated interstitial, at which the hops that were found join into one network in three directions. The energy to make the interstitial, its binding to other defects, and zero-point motion are left out.", "The supercell has 56 atoms and repeats every 11.0 Å, with the crystal's lattice held. The interstitial is neutral, since the crystal is a metal.", "The potential's own figures, the hops' lengths and the size corrections come from structures that the learned potential PET-OMat relaxed and DFT didn't. The potential was trained on PBE.", "Each energy has its own size correction, for the strain between the defect and its periodic copies, which the potential finds in a cell of 224 atoms.", "PET-OMat takes no spins as input, and learned mostly from parallel ones.", "The search follows a limited number of forms and hops, and can miss a lower path.", "Fixed settings of the search for hops, unless a run says otherwise: BFGS relaxes the defect's forms to 0.015 eV/Å or for 150 steps, whichever comes first. Each hop is first relaxed halfway along, in up to 5 of the roomiest ways past the atoms in between. Only hops that may bear on a barrier, and a few more, get a band, by one of those ways. Another way gets one only if its middle lies below that band's top, so a lower way can be missed. A band starts with 5 to 9 images between its ends, and has springs of 1 eV/Å² and the improved tangent. FIRE moves it to 0.3 eV/Å or for 25 steps, and then, with its top image climbing and looser limits for the others, to 0.04 eV/Å or for 80 steps. A band that passes a resting place is split there. A top image that hasn't settled is then moved on its own, by BFGS. A hop is given up if its ends relax to other places, if over 0.12 eV/Å is left on its top image, or if an atom jumps over 2.2 Å between images. In a larger cell BFGS relaxes each form and saddle to 0.01 eV/Å or for 110 steps, with a saddle kept from moving along its unstable mode, or along its band if none is found. It counts as lost there if its fastest atom's distance to one of its 4 nearest neighbours changes by over 0.3 Å. Any band still running 120 minutes into the search is stopped, and so is any relaxation at 180 minutes.", "Fixed settings of the denser bands in PET-OMat: up to 12 hops that still have no saddle, and may decide the easiest path or the barrier that was asked for, get such bands from two starts, and keep the lower. Those have 7 to 35 images between their ends, whatever number the run has set, and springs of 5 eV/Å². FIRE moves them whole for up to 250 steps, and only then do their top images climb, by BFGS. They are given up 220 minutes into the search, and in this potential the search's other two limits on time are 180 minutes longer than usual.", "Fixed settings of DFT's correction of a hop: it takes up to 10 quasi-Newton steps, which start from the potential's force constants and move no atom over 0.2 Å. They end once the next is predicted to change the energy by under 0.02 eV, or 0.06 after the last that is allowed, and that change is added. A saddle whose first forces reach 0.15 eV/Å (rms) is also tested by a step off it, if any step is left.", "The remaining notes are on the crystal's structure and ground state.", "r²SCAN can give a metal moments that are too large, or that the real one lacks, and can choose the wrong order."], "values": {"barrier_in_all_three_directions_eV": 0.2, "hops_calculated_in_DFT": [{"between": "form B and form B", "atoms_move_by_Å": [1.28, 1.08, 1.08], "saddle_above_the_lowest_form_eV": 0.17}, {"between": "form A and form B", "atoms_move_by_Å": [1.74, 1.08], "saddle_above_the_lowest_form_eV": 0.2}], "energy_above_the_lowest_form_eV": {"form A": 0.0, "form B": 0.07}, "neighbours_of_the_atom_that_moves_farthest": {"at_the_limiting_saddle": "4 Ga at 2.31 to 2.57 Å, 1 Y at 2.58 Å and 2 Ti at 2.64 Å", "nearest_other_atom_there": "Ga at 3.06 Å"}, "size_correction_in_the_barrier_eV": 0.0, "by_the_learned_potential_alone": {"barrier_in_all_three_directions_eV": 0.27, "energies_along_the_limiting_hop_without_size_correction_eV": [0.0, 0.06, 0.15, 0.23, 0.27, 0.25, 0.22], "limiting_hop_bows_by_Å": 0.1}}, "structure": {"cell": {"a": 6.68, "c": 5.547}, "sites": [["Y", "2a", 0, 0, 0], ["Ti", "4d", 0, 0.5, 0.25], ["Ga", "8h", 0.3057, 0.3057, 0]], "relaxed_in": "r²SCAN", "starting_structure": "a measured one from the Crystallography Open Database"}, "ground_state": {"method": "r²SCAN", "program": "dft", "energy_above_hull_meV_per_atom": 24, "magnetic_order": "antiferromagnetic"}, "notes_on_the_results": {"notes": ["As the potential relaxes it, without DFT, the interstitial can rest in several forms. Form A is at (0.00, 0.00, 0.31), with 4 Ga at 2.51 Å and 1 Y at 2.60 Å. Form B, which is 0.18 eV higher, is a pair of Ga atoms 2.29 Å apart, in place of one on a site of Ga.", "The supercell's net moment is 0.0 μB with the interstitial at rest, and 0.0 at the saddle. Each was started from one pattern of spins, and other states of the spins or orbitals, which weren't searched, could shift the barrier.", "On the potential's interstitial and saddle, r²SCAN found forces of 0.13 eV/Å (rms). Relaxing them in r²SCAN moved atoms by up to 0.15 Å. That took 1 step for the interstitial and 1 step for the saddle.", "Of 4 candidate hops, the potential has a finished band for 2. The search dropped 1 of the 4 beforehand, for lying over about 5 eV halfway or for sliding to another resting place. Those with no finished band include one from form A to form A, of 2.16 Å along c, whose roughly relaxed middle lies at 1.06 eV.", "The easiest path, which crosses the crystal along c, takes 0.17 eV, by a calculation that rests partly on structures which only the potential relaxed.", "In the supercell the potential has 0.30 eV for the saddle that limits its own easiest path, and on the same structures, with no atom moved, a second potential, MACE-MPA-0, has 0.45 eV."]}, "run_times": {"this_property": ["The learned potential PET-OMat, relaxations and nudged elastic bands for an interstitial's hops, then single points of the smaller cell in MACE-MPA-0 (57 atoms, at least 2 paths, minima and saddles relaxed again with 225 atoms): 93 s on 16 vCPUs (AMD EPYC).", "The learned potential PET-OMat, finite-difference Hessian to precondition DFT's steps, 4 runs (57 atoms): 25 to 50 s each on 4 vCPUs, summing to 2.9 min.", "r²SCAN single point, 9 runs (57 atoms, 63 k-points, spin-polarised): 2.9 to 37 min each on 16 vCPUs (AMD EPYC), summing to 2.1 h.", "Together these used 34 vCPU-hours."]}}